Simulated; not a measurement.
{"formula": "CaCu3O4", "space_group": "Pm-3n", "property": "orbital make-up of the electronic states", "method": {"name": "r²SCAN, with Löwdin's projections of the states", "program": "our DFT code", "known_error": "In our tests on 61 crystals, our DFT code and VASP agreed within 0.05 eV on a centre and 1 point on a share nine times in ten, but another choice of orbitals often changes a share by 10 to 60% of itself, and typically moves a centre by 0.1 eV, or by 0.3 for an early metal's d and 0.7 for a metal's p."}, "notes": ["Our DFT code projects the states on free atoms' orbitals, made orthogonal by Löwdin's method, and our own script averages over energy, so counts and shares are approximate.", "A shell's centre is the mean energy of the middle 80% of its filled states, over all its element's atoms, and its marks are the means around their 10% and 90% points. Its count includes its share of the bonds, so a formally empty shell has one too.", "What a shell has below the lowest energy that is counted, as in the 2s bands of N, O and F, is left out, so its count can be short.", "Energies are from the valence-band top, and states are counted down to −12 eV. A shell may have gaps between its marks, so its centre is a mean and needn't be a level. Weight in a distant band can pull a mark far out, and the centre too.", "The shares of the highest filled and the lowest empty state are means over any states that are degenerate with them. Those within 0.3 eV can differ, since a flatter band nearby can outweigh that state.", "The rest of the states lies in shells that aren't named, such as most elements' outer s, or in no orbital, as between the atoms. Most metals' empty p shells aren't projected on, so their neighbours' counts and shares take in part of that weight.", "The empty d shell of Ca is projected on for the shares, and not for the counts.", "The d shell of Ca is wide enough to take in part of the neighbours' states, so its weight in the filled states can be too high.", "The remaining notes are on the crystal's structure and ground state.", "r²SCAN can choose the wrong magnetic order, or give one to a crystal that really has none."], "caution": "The crystal's structure or ground state is in some doubt; see the notes after the results.", "values": {"filled_shells": {"Cu 3d": {"electrons_per_atom": 9.3, "centre_eV": -3.18, "lower_mark_eV": -5.5, "upper_mark_eV": -1.7}, "O 2p": {"electrons_per_atom": 5.2, "centre_eV": -3.98, "lower_mark_eV": -6.3, "upper_mark_eV": -1.4}}, "shares_within_0.3_eV_of_the_valence_band_top_percent": {"O 2p": 56, "Cu 3d": 40, "the rest": 4}, "shares_within_0.3_eV_of_the_conduction_band_bottom_percent": {"Cu 3d": 59, "O 2p": 32, "the rest": 9}, "shares_of_the_highest_filled_state_percent": {"O 2p": 60, "Cu 3d": 38, "the rest": 3}, "shares_of_the_lowest_empty_state_percent": {"Cu 3d": 62, "O 2p": 25, "the rest": 13}}, "structure": {"cell": {"a": 5.544}, "sites": [["Ca", "2a", 0, 0, 0], ["Cu", "6c", 0.25, 0, 0.5], ["O", "8e", 0.25, 0.25, 0.25]], "relaxed_in": "r²SCAN", "starting_structure": "a calculated one from the Materials Project"}, "ground_state": {"method": "r²SCAN", "program": "our DFT code", "energy_above_hull_meV_per_atom": 0, "magnetic_order": "antiferromagnetic"}, "notes_on_the_results": {"notes": ["The remaining notes are on the crystal's structure and ground state.", "In its magnetic order, a distortion strains the crystal by up to 0.2% and shifts atoms by up to 0.03 Å, which is averaged out in the structure that is given.", "Without a U, the gap in r²SCAN of a compound with moments on an open d shell can be several times too narrow."]}, "run_times": {"this_property": ["Our DFT code, r²SCAN single point with density of states, 2 runs (32 atoms, 96 k-points, 490-point k-mesh for the density of states, spin-polarised): 1.7 to 2.3 min each on 16 vCPUs.", "Of these, the runs added for the analysis of the shells used 28 vCPU-minutes.", "Of these, the runs added for the analysis of the band edges used 36 vCPU-minutes."]}}